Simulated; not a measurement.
{"formula": "Ag3PO4", "space_group": "Pmn2_1", "property": "electronic permittivity and Born charges", "method": {"name": "HSE06 perturbation theory, with the ions held, on the structure from r²SCAN", "program": "dft", "known_error": "In our tests of HSE06 on 19 crystals without moments, the electronic permittivity was typically 2% from the measured one, and at worst 35% too low."}, "notes": ["The indices and the reflectance, at normal incidence, hold well below the gap and above the vibrations, and the polarisability is by Clausius and Mossotti's relation. A single permittivity is a mean over directions, and the single index and the reflectance follow from the mean electronic permittivity. The principal indices are listed lowest first, and the birefringence is their spread.", "Tensors have x along a and y in the plane of a and b, and a Born tensor is that of the atom at its site's listed position, with a row for each direction of the field. An element's sites are numbered in the structure's order.", "The structure's stability wasn't tested in HSE06.", "The remaining notes are on the crystal's structure and ground state.", "r²SCAN puts Cu's and Ag's filled d levels too high, so such a compound's gap is typically 0.8 to 1.5 eV too narrow, and can close."], "caution": "Some of these results are doubtful; see the notes after them.", "values": {"electronic_permittivity": 3.58, "refractive_index": 1.89, "principal_refractive_indices": [1.874, 1.896, 1.907], "birefringence": 0.032, "reflectance_below_the_gap": 0.095, "electronic_polarisability_Å3_per_formula_unit": 12.4, "electronic_permittivity_tensor": [[3.63, 0, 0], [0, 3.51, 0], [0, 0, 3.6]], "born_charges_e": [{"site": "Ag1", "mean": 1.32, "tensor": [[1.61, 0, 0], [0, 1.21, 0.02], [0, 0.01, 1.15]]}, {"site": "Ag2", "mean": 1.34, "tensor": [[1.16, 0.06, -0.05], [0.05, 1.54, -0.06], [0.02, -0.11, 1.32]]}, {"site": "P", "mean": 3.53, "tensor": [[3.67, 0, 0], [0, 3.58, 0.02], [0, -0.32, 3.35]]}, {"site": "O1", "mean": -1.85, "tensor": [[-1.22, 0, 0], [0, -2.67, -0.52], [0, -0.36, -1.64]]}, {"site": "O2", "mean": -1.88, "tensor": [[-1.63, 0, 0], [0, -1.45, 0.2], [0, 0.2, -2.55]]}, {"site": "O3", "mean": -1.91, "tensor": [[-2.38, 0.4, -0.46], [0.44, -1.88, 0.12], [-0.4, 0.09, -1.48]]}]}, "measured": ["Measured on Ag3PO4 (P-43n): refractive index 1.975 (powder, at 589 nm, grain immersion in index oils).", "Measured on Ag3PO4 (cubic, H2_1 type): refractive index 1.975 (at 589 nm)."], "structure": {"cell": {"a": 6.737, "b": 6.17, "c": 5.415}, "sites": [["Ag", "2a", 0, 0.1896, 0], ["Ag", "4b", 0.2128, 0.2924, 0.4663], ["P", "2a", 0, 0.7933, 0.4612], ["O", "2a", 0, 0.0129, 0.5976], ["O", "2a", 0, 0.8275, 0.179], ["O", "4b", 0.1872, 0.6629, 0.5385]], "relaxed_in": "r²SCAN", "starting_structure": "a calculated one from the Open Quantum Materials Database"}, "ground_state": {"method": "r²SCAN", "program": "dft", "energy_above_hull_meV_per_atom": 24, "magnetic_order": "none"}, "notes_on_the_results": {"notes": ["Where the gap without exact exchange is narrow or closed, as it is here, HSE06's electronic permittivity can be far off.", "The remaining notes are on the crystal's structure and ground state.", "The crystal lies 24 meV per atom above another structure of this formula, one built by analogy with a form of Ag₃VO₄, in space group C2/c.", "Another structure of this formula, a measured one (COD 1007043) in space group P-43n, lies 12 meV per atom below the crystal."]}, "run_times": {"this_property": ["HSE06 single point (16 atoms, 36 k-points): 38 s on 16 vCPUs (Intel Xeon).", "HSE06 DFPT permittivity and Born charges with their ground state (16 atoms, 36 k-points, further k-points of its own for the field's response): 3.6 min on 16 vCPUs (Intel Xeon).", "Together these used 67 vCPU-minutes."]}}